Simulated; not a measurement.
{"formula": "C10H14MnN4O8", "space_group": "P-1", "property": "Bader charges", "method": {"name": "r²SCAN+rVV10, with Bader's analysis of the density", "program": "our DFT code", "known_error": "In our tests on over 100 crystals, our DFT code's and VASP's mean charges of an element differed by 0.01 e in the median, and by about 0.3 e at most, in perchlorates, where our DFT code's match a calculation with all the electrons."}, "notes": ["Sites are numbered by element in the order of the structure's list, and are given only where an element's atoms differ by 0.05 e or more.", "A Bader charge is not an oxidation state: in a salt it's usually smaller, and in an alloy it also counts how the atoms share the space.", "Our own script averages the atoms' charges, and gives any maximum of the density on a bond between two like atoms of a non-metal or metalloid to those atoms.", "The remaining notes are on the crystal's structure and ground state.", "Without a U, the gap in r²SCAN+rVV10 of a compound with moments on an open d shell can be several times too narrow.", "r²SCAN+rVV10 can choose the wrong magnetic order, or give one to a crystal that really has none."], "caution": "The crystal's structure or ground state is in some doubt; see the notes after the results.", "structure": {"cell": {"a": 5.195, "b": 7.111, "c": 9.653, "alpha": 81.31, "beta": 91.03, "gamma": 73.63}, "sites": [["Mn", "1a", 0, 0, 0], ["C", "2i", 0.1079, 0.1717, 0.7178], ["C", "2i", 0.1625, 0.6894, 0.2584], ["C", "2i", 0.2906, 0.5173, 0.3516], ["C", "2i", 0.3604, 0.5271, 0.8061], ["C", "2i", 0.4634, 0.5953, 0.6825], ["O", "2i", 0.1812, 0.205, 0.0877], ["O", "2i", 0.2108, 0.2119, 0.6047], ["O", "2i", 0.2123, 0.0287, 0.8145], ["O", "2i", 0.2663, 0.0343, 0.3627], ["N", "2i", 0.2714, 0.7445, 0.1408], ["N", "2i", 0.4909, 0.3608, 0.8915], ["H", "2i", 0.1683, 0.6071, 0.8405], ["H", "2i", 0.1982, 0.4738, 0.446], ["H", "2i", 0.2312, 0.1, 0.4446], ["H", "2i", 0.2505, 0.1517, 0.1856], ["H", "2i", 0.319, 0.249, 0.034], ["H", "2i", 0.3513, 0.7327, 0.6167], ["H", "2i", 0.4534, 0.9499, 0.3769]], "relaxed_in": "r²SCAN+rVV10", "starting_structure": "a measured one from the Crystallography Open Database"}, "values": {"mean_charges_e": {"Mn": 1.57, "C": 0.57, "O": -1.27, "N": -0.73, "H": 0.42}, "charges_of_unlike_sites_e": {"C1": 1.79, "C2": 0.53, "C3": 0.0, "C4": 0.53, "C5": 0.0, "N1": -0.76, "N2": -0.7, "H1": 0.16, "H2": 0.15, "H3": 0.62, "H4": 0.64, "H5": 0.63, "H6": 0.11, "H7": 0.62}, "mean_basin_volumes_Å3": {"Mn": 10.3, "C": 8.9, "O": 17.3, "N": 12.6, "H": 3.5}}, "ground_state": {"method": "r²SCAN+rVV10", "program": "our DFT code", "energy_above_hull_meV_per_atom": 215, "magnetic_order": "ferromagnetic", "kind_of_order_is_decided_in_this_method": false}, "notes_on_the_results": {"notes": ["The remaining notes are on the crystal's structure and ground state.", "Its volume ends 5% smaller than in the measured structure from which it began. The calculation leaves out thermal and zero-point expansion.", "The magnetic order is undecided, since the lowest states are too close to rank with confidence.", "The gap depends on the order: in r²SCAN+rVV10 and on the same k-points, another state, with opposed spins and no net moment, has a gap that is 0.07 eV wider."]}, "run_times": {"this_property": ["Our DFT code, r²SCAN+rVV10 single point with Bader charges (37 atoms, 120 k-points, spin-polarised): 68 s on 16 vCPUs (AMD EPYC)."]}}